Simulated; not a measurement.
{"material": "amorphous Zr₆₁W₃₉", "family": "amorphous metals", "design": {"base": "Zr", "second": "W", "second_percent": 39, "third": null, "third_percent": 0, "fourth": null, "fourth_percent": 0}, "nominal_atomic_percent": {"W": 39.0, "Zr": 61.0}, "method": "One cell of this glass, which learned potentials quenched from the melt and DFT then relaxed. One cell's values scatter about the glass's. So fast a quench leaves more disorder than a real glass has, and the composition may really crystallise or unmix. VASP then calculated the cells in r²SCAN at one k-point, without spin. A cell counts as relaxed if no force is over 0.15 eV/Å. For the moduli, our DFT code relaxed the atoms of this cell further, to a tolerance of 0.01 eV/Å, in r²SCAN at one k-point, at VASP's volume and with spin treated as in VASP. Atoms moved by up to 0.18 Å, so the moduli are of a slightly different structure from the other values'. Our DFT code then relaxed the atoms again under each of six strains, at ±1%. A cell gives no moduli if an atom then moves by over 0.15 Å. One k-point is coarse for a metal, so a finer mesh could move the moduli either way. The moduli are Voigt's averages, an upper bound. Neighbours are counted within the mean of their solid-angle shells, and their means are over the atoms. The mean bond length averages each kind of bond's median. The formation energy is from the elements' crystals and molecules, whose runs had their own cutoff and k-meshes, with no correction.", "check_against_measurements": {"summary": "Against measurements on amorphous metals, this method's mean error, and its root-mean-square error in a change, were: density 3% high and 9% (31 cases); Young's modulus 9% low and 17% (58 cases, and 2 with no value). Over amorphous materials of all sorts, they were 1% high and 2% for 50 bond lengths, and 1% high and 13% for 53 coordination numbers. No formation energy or thermal conductivity was compared. Magnetisations were compared almost only for alloys rich in Fe, Co and Ni. The spins start parallel, so a dilute alloy can keep a moment here and really be no ferromagnet, as Co₄₅Y₅₅ did, with 0.12 T. Moduli for which DFT relaxed the atoms under strain, as here, weren't compared with measurements. In those that were, a learned potential proposed how the atoms shift, which relaxes them less fully, and so gives stiffer values. So this record's method is probably further below measured moduli, on average, than that comparison shows.", "properties": {"density": {"bar": "missed, with an error in a change of 9%, against a bar of 5.5% and 80% for predicting no change", "least_change_taken_as_resolved": "10%"}, "Young's modulus": {"bar": "unchecked", "least_change_taken_as_resolved": "22%"}}}, "atoms_in_the_cell": {"W": 39, "Zr": 61}, "density_g_per_cm3": 10.388, "youngs_modulus_gpa": 78.923, "mean_coordination": 12.6, "mean_bond_length_angstrom": 3.092, "formation_energy_ev_per_atom": 0.223, "bulk_modulus_gpa": 128.905, "shear_modulus_gpa": 28.228, "failures": [], "structure_from_the_learned_potential": {"cubic_cell_side_angstrom": 12.688, "positions_angstrom": {"W": [[2.647, 7.509, 0.004], [5.689, 5.575, 6.982], [8.394, 8.582, 1.534], [9.74, 12.392, 8.235], [10.429, 2.332, 9.284], [2.934, 0.757, 3.777], [1.988, 12.156, 1.508], [1.143, 1.855, 1.245], [10.423, 2.541, 4.589], [8.193, 1.179, 4.305], [4.51, 12.202, 1.689], [10.325, 6.458, 1.645], [1.181, 8.515, 4.167], [4.32, 4.278, 5.113], [5.607, 6.636, 4.546], [0.613, 2.72, 8.405], [2.453, 8.44, 10.287], [2.313, 11.012, 4.212], [4.978, 9.869, 9.108], [6.998, 9.253, 11.9], [9.32, 7.947, 11.705], [4.053, 8.847, 4.463], [12.193, 4.535, 10.24], [12.339, 10.311, 5.217], [5.716, 4.676, 2.577], [2.889, 1.255, 8.691], [11.857, 11.052, 7.503], [6.418, 3.115, 12.372], [5.013, 12.47, 9.345], [9.815, 0.274, 10.73], [0.218, 6.129, 3.68], [2.504, 5.884, 10.715], [6.431, 10.463, 1.512], [10.667, 5.122, 12.306], [7.969, 6.397, 3.107], [11.629, 1.478, 6.969], [4.74, 2.216, 10.473], [10.826, 9.275, 0.689], [2.873, 2.255, 5.996]], "Zr": [[4.16, 2.064, 0.965], [10.326, 0.998, 2.157], [7.609, 10.847, 9.579], [2.116, 3.153, 10.931], [0.973, 10.081, 12.047], [3.069, 9.579, 1.921], [7.96, 4.543, 7.93], [0.83, 6.05, 8.464], [5.559, 7.677, 1.76], [0.944, 4.922, 0.468], [8.37, 6.941, 6.186], [9.482, 9.606, 6.967], [3.156, 4.155, 8.049], [10.404, 6.997, 9.022], [10.517, 8.368, 3.763], [5.611, 4.751, 9.873], [2.658, 0.301, 11.572], [3.006, 6.446, 2.739], [8.891, 11.205, 0.034], [8.897, 2.267, 12.353], [7.365, 7.506, 9.223], [4.264, 4.924, 0.156], [3.989, 7.244, 8.39], [7.552, 5.914, 0.15], [0.217, 1.014, 3.923], [10.327, 5.327, 4.532], [12.342, 7.325, 11.407], [7.316, 8.973, 4.209], [11.825, 3.697, 2.371], [12.61, 0.146, 9.598], [12.003, 12.338, 12.668], [0.502, 3.948, 5.596], [9.026, 11.037, 3.027], [2.682, 6.446, 5.713], [4.295, 10.315, 11.804], [5.861, 8.984, 6.713], [8.878, 4.598, 10.449], [8.678, 3.749, 2.203], [0.153, 8.911, 8.843], [5.09, 7.435, 11.25], [5.588, 11.389, 4.069], [7.458, 1.57, 9.566], [4.149, 12.01, 6.585], [10.925, 4.369, 7.49], [12.04, 7.439, 6.227], [11.915, 2.435, 11.835], [1.271, 12.645, 6.582], [7.232, 12.047, 6.714], [10.285, 12.326, 5.321], [2.405, 11.077, 9.207], [6.22, 0.06, 11.915], [12.369, 10.788, 2.539], [7.128, 0.827, 1.87], [5.39, 1.834, 4.154], [10.625, 10.191, 10.314], [5.543, 2.317, 7.302], [8.777, 2.013, 6.817], [2.291, 9.372, 6.739], [0.308, 7.811, 1.593], [2.422, 3.514, 3.154], [7.357, 4.155, 4.94]]}}, "structure_relaxed_by_dft": {"cubic_cell_side_angstrom": 12.674, "positions_angstrom": {"W": [[2.562, 7.525, 12.651], [5.747, 5.612, 7.01], [8.414, 8.548, 1.546], [9.705, 12.377, 8.244], [10.314, 2.409, 9.217], [3.139, 0.731, 3.806], [1.899, 12.105, 1.535], [1.211, 1.929, 1.186], [10.563, 2.554, 4.621], [8.179, 1.126, 4.242], [4.445, 12.092, 1.697], [10.257, 6.4, 1.68], [1.201, 8.471, 4.143], [4.372, 4.351, 5.14], [5.607, 6.668, 4.532], [0.611, 2.808, 8.318], [2.452, 8.459, 10.161], [2.339, 11.046, 4.208], [4.964, 9.749, 9.211], [6.941, 9.119, 11.886], [9.336, 7.953, 11.685], [4.104, 8.933, 4.338], [12.169, 4.569, 10.174], [12.456, 10.238, 5.305], [5.748, 4.704, 2.485], [2.849, 1.277, 8.658], [11.929, 11.261, 7.524], [6.361, 3.117, 12.584], [5.065, 12.385, 9.385], [9.811, 0.292, 10.763], [0.193, 6.056, 3.654], [2.523, 5.84, 10.684], [6.392, 10.412, 1.596], [10.676, 5.215, 12.207], [7.955, 6.402, 3.133], [11.61, 1.509, 6.941], [4.757, 2.124, 10.38], [10.817, 9.318, 0.692], [2.915, 2.299, 5.935]], "Zr": [[4.104, 2.02, 0.903], [10.253, 0.973, 2.195], [7.718, 10.705, 9.631], [2.123, 3.125, 10.911], [0.948, 10.091, 12.051], [2.936, 9.499, 1.901], [7.892, 4.326, 8.034], [0.873, 6.201, 8.413], [5.548, 7.667, 1.735], [0.933, 4.922, 0.457], [8.346, 6.949, 6.224], [9.572, 9.62, 7.014], [3.115, 4.172, 8.017], [10.37, 7.07, 9.049], [10.502, 8.39, 3.804], [5.483, 4.709, 9.96], [2.618, 0.246, 11.574], [2.982, 6.443, 2.761], [8.831, 11.123, 12.656], [8.844, 2.241, 12.303], [7.285, 7.434, 9.255], [4.133, 4.91, 0.233], [4.022, 7.122, 8.424], [7.531, 5.908, 0.157], [0.292, 0.964, 3.84], [10.284, 5.345, 4.544], [12.399, 7.354, 11.314], [7.294, 9.02, 4.231], [11.765, 3.62, 2.269], [12.618, 0.301, 9.61], [11.92, 12.375, 0.061], [0.529, 3.928, 5.585], [9.049, 11.006, 2.944], [2.719, 6.491, 5.685], [4.224, 10.219, 11.89], [5.748, 8.941, 6.684], [8.829, 4.683, 10.457], [8.636, 3.696, 2.232], [0.055, 8.961, 8.68], [5.037, 7.343, 11.259], [5.699, 11.548, 4.179], [7.466, 1.411, 9.516], [4.179, 11.973, 6.683], [10.859, 4.418, 7.414], [12.026, 7.393, 6.181], [11.846, 2.522, 11.803], [1.349, 0.016, 6.544], [7.262, 11.975, 6.823], [10.292, 12.267, 5.276], [2.353, 11.123, 9.208], [6.145, 12.609, 11.912], [12.375, 10.699, 2.572], [7.123, 0.744, 1.814], [5.479, 2.104, 3.955], [10.783, 10.266, 10.317], [5.524, 2.285, 7.222], [8.729, 1.966, 6.741], [2.33, 9.332, 6.766], [0.192, 7.726, 1.56], [2.494, 3.556, 3.126], [7.413, 4.203, 5.027]]}}, "run_times": ["tight r²SCAN relaxation in our DFT code, 6 runs (100 atoms): 34 to 219 s each on 16 vCPUs (AMD EPYC).", "r²SCAN relaxations in our DFT code at a strain of each sign, 31 runs (100 atoms): 53 to 161 s each on 16 vCPUs (AMD EPYC, Intel Xeon)."]}